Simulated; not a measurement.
{"step": "H2* → 2 H*", "covered_by": "Si*, 15 in the cell, or 12.1 a nm²", "face": "tetragonal MoSi₂(112)", "about": "Part of a network of reactions for the thermal atomic layer deposition of MoSi2 on itself. The slab was cut from the crystal at rev-vdW-DF2's lattice (a = 3.215, c = 7.867 Å), and is 8.3 Å thick, with its lowest 57% of atoms held and Si outermost. In rev-vdW-DF2 it had the lowest surface energy of 19 endings of 9 low-index faces that aren't polar, each in its smallest cell, at chemical potentials midway between those of the film's equilibria with its two neighbouring solids. In rev-vdW-DF2's tests of this slab with Cl, CO and an adatom, a finer k-mesh than the energies' moved an energy of adsorption by up to 0.02 eV (1.8%), a wider cell (where the site was the same) by 0.03 eV (2.3%), and more held layers by 0.09 eV (7.4%), where the percentages are of those energies' mean size. Its outer atoms shift off their symmetric places, in patterns that lie within 0.02 eV a cell of one another. The film is taken to be this form of the crystal, though it may grow in another, or be amorphous.", "method": "Plane-wave PAW DFT in our DFT code. rev-vdW-DF2 made the structures and vibrations, from starts that learned potentials proposed, and r²SCAN+rVV10, optB88-vdW and RPBE are single points on those structures. optB88-vdW is close kin to rev-vdW-DF2, so their agreement shows little. RPBE has no dispersion, so it binds large fragments too weakly, to the slab and to each other. A star marks what is adsorbed. Energies are electronic, with no zero-point energy unless they say so. PET-MAD ran with D3 dispersion. The slab is Mo24Si60, with its lowest 48 atoms held, in a cell of 1.24 nm² by 27.5 Å, with a dipole correction. Its k-mesh is 2×2 shifted for structures and 3×3 for energies, which are extrapolated from a Gaussian smearing of 0.2 eV. Each energy had a search for lower electronic states. rev-vdW-DF2's also tested for a magnet, and the other methods have spin only where it found one. In a bond or a structure the slab's atoms are marked (s) and the layer's (l), and z is from the slab's highest atom under the layer alone. Atoms count as bonded within 1.22 times the sum of their covalent radii plus 0.1 Å, and hollows of different stacking aren't told apart. Wavenumbers are with the slab held still, so by the reduced mass the stretch of a bond to one of its atoms is too low, by up to about half where that atom is much the lighter. The layer is held still too, so the stretch of a heavy atom's bond to one of its light atoms can be several times too low. The layer serves as the surface. Its atoms stay near their places in the lowest arrangement found in which all touch the slab, and none of the slab's moves by over about 1.8 Å. Each energy is taken against that layer alone. Whatever the equation names is added to the whole layer. Whether such a layer would form, or last at a process's temperature, isn't tested here. Each reactant and product is at its lowest found, in a cell of its own with the whole layer. But H2* was sought by landing the free molecule, so a lower form may lie behind a barrier. A path may pass through such a form, and the values still count from the given one.", "the_layer_alone_in_rev-vdW-DF2": {"copies_by_their_bonds": {"Si to 1 Si": 5, "Si to 1 Mo and 2 Si": 5, "Si to 3 Si": 1, "Si to 1 Mo and 1 Si": 1, "Si to 1 Mo and 4 Si": 1, "Si to 2 Si": 1, "Si to 1 Mo and 3 Si": 1}, "contacts_of_bonding_length_between_copies": {"Si–Si": 18}, "it_rebuilds_the_face": "It moves atoms of the slab by up to about 1.3 Å."}, "search": "The learned potential PET-MAD began 18 scans and 40 guesses with the bonds half made, and refined the lowest. DFT tried 3 of its lowest paths, and a lower one may exist. Moves between sites are taken to be faster than the step.", "known_errors": ["Against 15 barriers of small molecules on Ru, Rh, Ir and NiAl, derived from measurements (three are those of functionals that match molecular beams, one of them RPBE), the mean absolute error was 0.41 eV (46% of the mean size) in rev-vdW-DF2, 0.50 (55%) in r²SCAN+rVV10, 0.35 (39%) in optB88-vdW and 0.16 (18%) in RPBE. On average rev-vdW-DF2 put the 7 from the gas 0.56 eV (77%) too low, the 5 splittings on the surface 0.29 eV (31%) too low and the 3 recombinations 0.28 eV (22%) too high. In rev-vdW-DF2, 29 differences between them of over 0.2 eV (0.87 on average) were 58% off, and 86% had the right sign. So rev-vdW-DF2 missed our pass mark (0.2 eV and 25%, with differences under 50% off and 85% right in sign). RPBE met it. Trends between faces are barely tested. No measured case had a halogen, a precursor or a large ligand, or was on Mo or a silicide.", "That check is of clean faces. Among spectators only two values were checked, water's binding among O on Ru and CO's barrier to burning among O on Rh (with 0.44 of a layer, against the measured 0.5), and the mean absolute error was 0.18 eV (20% of the mean size) in rev-vdW-DF2, 0.33 (37%) in r²SCAN+rVV10, 0.18 (21%) in optB88-vdW and 0.27 (30%) in RPBE. These are too few for a pass.", "A lower arrangement may exist. A fragment that is no step's reactant has seldom had such a start.", "Of 161 random states and tops on covered faces, a search twice as long from another seed found one lower by over 0.1 eV for 29 (18%), by 1.12 eV at most, and only a higher one for 25. It found one for 1 of the 2 that had none.", "In 14 random cases with no spin in the narrower cells, VASP's r²SCAN+rVV10 gave the saddles' heights over their two ends within 0.008 eV of this program's on average (1.0% of their mean size), and 0.04 eV at worst."], "outcome": "The top is a saddle that was converged on DFT's forces, with a negative curvature along its mode. DFT relaxations from its two sides gave the structures before and after it. Those could stop at 0.05 eV/Å, so either may be a shelf and no true minimum.", "top_above_the_reactants_eV": {"covered": {"rev-vdW-DF2": 0.71, "r²SCAN+rVV10": 0.46, "optB88-vdW": 0.77, "RPBE": 0.8, "range": "0.34 eV, 50% of their mean size (0.31 eV without RPBE)"}, "clean": {"rev-vdW-DF2": 0.7, "r²SCAN+rVV10": 0.66, "optB88-vdW": 0.76, "RPBE": 0.78}}, "top_above_the_free_molecule_eV": {"covered": {"rev-vdW-DF2": 0.63, "r²SCAN+rVV10": 0.4, "optB88-vdW": 0.68, "RPBE": 0.83, "range": "0.43 eV, 68% of their mean size (0.28 eV without RPBE)", "signs": "agree"}, "clean": {"rev-vdW-DF2": 0.64, "r²SCAN+rVV10": 0.61, "optB88-vdW": 0.69, "RPBE": 0.8}}, "top_above_the_products_eV": {"covered": {"rev-vdW-DF2": 1.8, "r²SCAN+rVV10": 2.05, "optB88-vdW": 1.9, "RPBE": 1.81, "range": "0.25 eV, 13% of their mean size (0.25 eV without RPBE)"}, "clean": {"rev-vdW-DF2": 1.68, "r²SCAN+rVV10": 1.86, "optB88-vdW": 1.76, "RPBE": 1.75}}, "reaction_energy_eV": {"covered": {"rev-vdW-DF2": -1.09, "r²SCAN+rVV10": -1.58, "optB88-vdW": -1.13, "RPBE": -1.01, "range": "0.57 eV, 47% of their mean size (0.49 eV without RPBE)", "signs": "agree"}, "clean": {"rev-vdW-DF2": -0.98, "r²SCAN+rVV10": -1.19, "optB88-vdW": -1.0, "RPBE": -0.97}}, "rise_of_the_top_from_the_clean_face_eV": {"rev-vdW-DF2": 0.0, "r²SCAN+rVV10": -0.2, "optB88-vdW": -0.01, "RPBE": 0.03, "range": "0.23 eV, of values near zero (0.20 eV without RPBE)", "signs": "too near zero to tell"}, "rates": {"about": "By transition-state theory, at kT/h over the highest in free energy of the top and the two sides, with no tunnelling, diffusion or count of equivalent paths. Where two fragments meet, a constant is per site, and is to be multiplied by both coverages. The adsorbate's atoms vibrate harmonically on a rigid slab, with imaginary modes and those under 50 cm⁻¹ raised to that, which understates the entropy of what is loosely bound. They leave out the layer's own vibrations and the entropy of its arrangements.", "°C": [200, 300, 400], "forward": {"rev-vdW-DF2_zero_point_change_to_the_top_eV": 0.01, "rev-vdW-DF2_prefactor_over_the_top_at_300_°C_per_s": "2.2e+10", "log10_rate_constant_per_s": {"rev-vdW-DF2": [2.9, 4.0, 4.9], "r²SCAN+rVV10": [5.5, 6.2, 6.7], "optB88-vdW": [2.2, 3.5, 4.4], "RPBE": [1.8, 3.2, 4.1], "range": [3.7, 3.0, 2.6], "range_without_RPBE": [3.3, 2.7, 2.3]}}, "backward": {"rev-vdW-DF2_zero_point_change_to_the_top_eV": -0.08, "rev-vdW-DF2_prefactor_over_the_top_at_300_°C_per_s": "1.2e+13", "log10_rate_constant_per_s": {"rev-vdW-DF2": [-5.3, -2.0, 0.3], "r²SCAN+rVV10": [-7.9, -4.2, -1.6], "optB88-vdW": [-6.4, -2.9, -0.5], "RPBE": [-5.4, -2.2, 0.2], "range": [2.6, 2.2, 1.9], "range_without_RPBE": [2.6, 2.2, 1.9]}}, "from_the_gas": {"about": "Of an ideal gas that is trapped at every collision, and then either leaves or takes this step, on 15 sites a nm².", "collisions_per_site_and_s_at_10_Pa": [57000.0, 52000.0, 48000.0], "log10_chance_per_collision": {"rev-vdW-DF2": [-8.6, -7.4, -6.5], "r²SCAN+rVV10": [-6.1, -5.3, -4.8], "optB88-vdW": [-9.1, -7.8, -6.8], "RPBE": [-10.6, -9.1, -8.0], "range": [4.5, 3.8, 3.2], "range_without_RPBE": [3.0, 2.5, 2.0]}}}, "in_rev-vdW-DF2": {"apart": {"H2*": "no bond to the slab", "H*": "H to 1 Si"}, "along_the_path": {"before": {"eV_against_the_top_on_the_structures_mesh": -0.6, "parting_H1–H2_Å": 0.75, "bonded": "no bond to the slab"}, "top": {"eV_against_the_top_on_the_structures_mesh": 0.0, "parting_H1–H2_Å": 0.86, "bonded": "no bond to the slab"}, "after": {"eV_against_the_top_on_the_structures_mesh": -1.06, "parting_H1–H2_Å": 2.31, "bonded": "H to 1 Si (×2)"}}, "at_the_top": {"bonds_to_the_slab_Å": "none, and the nearest contact is 1.93 Å", "own_bonds_Å": {"H1–H2": 0.86}, "bader_charge_e": -0.16, "bader_charges_e": {"H1": -0.07, "H2": -0.09}, "work_function_eV": {"the_layer_alone": 4.82, "with_it": 4.56}, "wavenumbers_cm-1": "409i 309 610 764 896 2390", "structure_Å": "H1 0.00 0.00 2.12; H2 -0.27 -0.76 2.42"}}, "notes": ["The two faces' tops are bound in unlike ways, so their difference includes a change of path."], "doubts": ["Some of these results are doubtful; see the notes after them."], "notes_on_the_results": {"doubts": ["H* moves distant atoms of the slab or the layer by up to 0.83 Å, so its energy may include a change of the face itself.", "The top moves distant atoms of the slab or the layer by up to 0.91 Å, so its energy may include a change of the face itself."]}, "run_times": ["a search for a fragment's layers with the learned potential PET-MAD (113 atoms): 2,237 s on 16 vCPUs (AMD EPYC).", "anneals by molecular dynamics, and relaxations with a learned potential, and not DFT (99 atoms): 105 s on one shared H100.", "relaxations with a learned potential, and not DFT (99 atoms): 1 s on one shared H100.", "rev-vdW-DF2 relaxation of a slab in our DFT code, 5 runs (99 atoms): 59 to 130 s each on 16 vCPUs (AMD EPYC).", "rev-vdW-DF2 single point on a slab in our DFT code, with a search for lower electronic states, 6 runs (99 to 101 atoms): 19 to 331 s each on 16 vCPUs (AMD EPYC, Intel Xeon).", "a search for a fragment's poses with the learned potential PET-MAD (101 atoms): 221 s on 16 vCPUs (AMD EPYC).", "a search for a step's saddles with the learned potential PET-MAD (101 atoms): 1,200 s on 16 vCPUs (AMD EPYC).", "rev-vdW-DF2 search for a saddle and its ends in our DFT code, with the learned potential PET-MAD choosing the steps (101 atoms): 1,461 s on 16 vCPUs (Intel Xeon).", "r²SCAN+rVV10 single point on a slab in our DFT code, with a search for lower electronic states, 3 runs (99 to 101 atoms): 115 to 270 s each on 16 vCPUs (AMD EPYC, Intel Xeon).", "optB88-vdW single point on a slab in our DFT code, with a search for lower electronic states, 3 runs (99 to 101 atoms): 64 to 87 s each on 16 vCPUs (Intel Xeon).", "RPBE single point on a slab in our DFT code, with a search for lower electronic states, 3 runs (99 to 101 atoms): 43 to 111 s each on 16 vCPUs (AMD EPYC, Intel Xeon).", "rev-vdW-DF2 force constants of an adsorbate by finite differences in our DFT code (101 atoms): 333 s on 16 vCPUs (Intel Xeon)."]}